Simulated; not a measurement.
{"formula": "BaMg2Bi2", "space_group": "P-3m1", "property": "surface energy and band edges", "of": {"face": "(1 0 -1 1)", "termination": "Mg, with Bi at 0.82 Å beneath it as cut"}, "method": {"name": "r²SCAN+rVV10 on a slab, with HSE06 for the band edges that are marked so", "program": "dft", "known_error": "In our tests on ten faces, ionisation energies were on average 0.4 eV off in HSE06 and 0.8 in r²SCAN, and up to 1.1 and 1.7 too low (MgO), and seven faces' affinities 0.3 and 0.4 eV off on average, and up to 0.9 and 1.2; the surface energy is untested."}, "notes": ["The slab is bare and stoichiometric. A learned potential (PET-OMat) chose its cut and starting positions, from which r²SCAN+rVV10 relaxed it, with its middle held. A reconstruction may have been missed.", "The remaining notes are on the crystal's structure and ground state.", "The ground state's two gaps alone don't show whether spin–orbit coupling has inverted the bands.", "Without spin–orbit coupling, the gap in r²SCAN+rVV10 of a compound of Pb, Bi or Po can be far wider than the real one, as it is in PbTe and Bi₂Te₃.", "With spin–orbit coupling a gap in r²SCAN+rVV10 is usually too narrow, unless the bands are inverted, so it needn't be nearer the real one than the gap without."], "caution": "Some of these results are doubtful; see the notes after them.", "values": {"surface_energy_J_per_m2": 0.46, "ionisation_energy_eV": 3.75, "electron_affinity_eV": 2.69, "ionisation_energy_hse06_eV": 3.8, "electron_affinity_hse06_eV": 2.68, "gap_at_face_eV": 1.06, "tensile_surface_stress_averaged_over_directions_N_per_m": 0.2, "outer_atoms_move_out_from_slab_middle_A": {"Mg": -0.52}}, "structure": {"cell": {"a": 4.864, "c": 8.247}, "sites": [["Ba", "1a", 0, 0, 0], ["Mg", "2d", "1/3", "2/3", 0.3778], ["Bi", "2d", "1/3", "2/3", 0.7357]], "relaxed_in": "r²SCAN+rVV10", "starting_structure": "a measured one from the Crystallography Open Database", "slab": {"atoms": 30, "thickness_A": 22.5, "surface_cell": {"a": 4.86, "b": 9.57, "gamma": 75.3}}}, "ground_state": {"method": "r²SCAN+rVV10", "program": "dft", "energy_above_hull_meV_per_atom": 0, "magnetic_order": "none"}, "notes_on_the_results": {"notes": ["The cut breaks 4.4 Ba–Bi (3.56 Å) and 4.4 Mg–Bi (2.96 Å) bonds per nm², besides 2.2 Mg–Mg (3.46 Å) contacts, for the two new faces together.", "The values leave out spin–orbit coupling, which takes the crystal's gap from 1.06 to 0.47 eV, and can move both band edges. If it inverts the bands, the real face may have states that cross the gap."]}, "run_times": {"this_property": ["The learned potential PET-OMat, first guess at the structure, which DFT may not use (5 atoms): 9 s on 4 vCPUs (Intel Xeon).", "The learned potential PET-OMat, screening and relaxations of candidate slabs, 3 runs (at most 128 atoms): from 22 s (1 face) to 2.8 min (12 faces) on 16 vCPUs (AMD EPYC), summing to 3.6 min.", "r²SCAN+rVV10 relaxation in a fixed cell, 7 runs (cell with vacuum): from 8 s (15 atoms, 16 k-points, 2 steps) to 81 s (60 atoms, 4 k-points, 6 steps) on 16 vCPUs (AMD EPYC), summing to 4.1 min.", "r²SCAN+rVV10 relaxation in a fixed cell (10 atoms, 16 k-points, cell with vacuum, 4 steps): 11 s on 4 vCPUs (AMD EPYC).", "r²SCAN+rVV10 single point, 8 runs: from 8 s (10 atoms, 120 k-points) to 67 s (60 atoms, 9 k-points, cell with vacuum) on 16 vCPUs (AMD EPYC), summing to 3.2 min.", "r²SCAN+rVV10 single point, 8 runs: from 8 s (5 atoms, 75 k-points) to 28 s (20 atoms, 8 k-points, cell with vacuum) on 4 vCPUs (AMD EPYC), summing to 1.9 min.", "r²SCAN+rVV10 single point with band energies, 4 runs (cell with vacuum): from 9 s (15 atoms, 25 k-points, bands at 12 k-points) to 1.7 min (60 atoms, 9 k-points, bands at 14 k-points) on 16 vCPUs (AMD EPYC), summing to 3.5 min.", "r²SCAN+rVV10 single point with band energies, 2 runs (5 atoms, bands at 1 k-point): 5 s (75 k-points) and 12 s (144 k-points) on 4 vCPUs (AMD EPYC).", "HSE06 single point with band energies (5 atoms, 144 k-points, bands at 2 k-points): 22 s on 16 vCPUs (AMD EPYC).", "HSE06 single point, 4 runs (cell with vacuum): from 31 s (10 atoms, 9 k-points) to 35 min (40 atoms, 4 k-points) on 16 vCPUs (AMD EPYC), summing to 55 min.", "Together these used 19 vCPU-hours.", "These runs were for 4 cuts of its faces together."]}}